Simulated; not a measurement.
{"material": "amorphous La₄₆Hf₄₀Sc₁₄ oxide", "family": "amorphous high-κ oxides", "design": {"base": "La", "second": "Hf", "second_percent": 40, "third": "Sc", "third_percent": 14, "fourth": null, "fourth_percent": 0, "nitrogen": 0}, "nominal_atomic_percent": {"Hf": 14.81, "La": 17.04, "O": 62.96, "Sc": 5.19}, "method": "One cell of this glass, which learned potentials quenched from the melt and DFT then relaxed. One cell's values scatter about the glass's. Springs kept the hot anions from pairing. So fast a quench leaves more disorder than a real glass has, and the composition may really crystallise or unmix. VASP then calculated the cells in r²SCAN+rVV10 at one k-point, without spin. A cell counts as relaxed if no force is over 0.15 eV/Å. A learned potential proposes how the ions follow a strain or a field, and directions in which it slides are pinned. That can leave one cell's modulus a fifth too high. The moduli are Voigt's averages, an upper bound. Neighbours are counted within 1.32 times the cation's usual distance to its three nearest anions, and their means are over the cations. The mean bond length averages each kind of bond's median. The formation energy is from the elements' crystals and molecules, whose runs had their own cutoff and k-meshes, with no correction. The electrons' responses are plain r²SCAN's. The spectrum is of independent electrons on a finer mesh, with the empty bands raised by HSE06's shift. Tauc's line is fitted where α is 30,000 to 200,000 per cm, and no gap is given where it ends well below the cells' lowest transitions. The index is at 633 nm, from ε∞ in a finite field, with that spectrum's dispersion.", "check_against_measurements": {"summary": "Against measurements on dense films and bulk glasses of oxides and oxynitrides, this method's mean error, and its root-mean-square error in a change, were: density 1% low and 5% (45 cases); Young's modulus 18% low and 21% (29 cases); index 1% high and 3% (34 cases); dielectric constant κ 3% low and 37% (76 cases); Tauc gap 13% low and 23% (31 cases, and 1 with no value). Over amorphous materials of all sorts, they were 1% high and 2% for 50 bond lengths, and 1% high and 13% for 53 coordination numbers. No formation energy or thermal conductivity was compared.", "properties": {"density": {"bar": "met", "least_change_taken_as_resolved": "12%"}, "Young's modulus": {"bar": "missed, with an error in a change of 21% (23% among films), against a bar of 11% and 64% for predicting no change", "least_change_taken_as_resolved": "26%"}, "refractive index": {"bar": "missed, with an error in a change of 4.1% among films, against a bar of 3.5% and 19% for predicting no change", "least_change_taken_as_resolved": "7%"}, "dielectric constant κ": {"bar": "missed, with an error in a change of 37% (45% among films), against a bar of 15% and 90% for predicting no change", "least_change_taken_as_resolved": "57%"}, "Tauc gap": {"bar": "missed, with an error in a change of 23%, against a bar of 9% and 39% for predicting no change", "least_change_taken_as_resolved": "26%"}, "mean bond length": {"bar": "missed, with an error in a change of 2.7% among films, against a bar of 2% and 22% for predicting no change", "least_change_taken_as_resolved": "4%"}, "mean coordination number": {"bar": "missed, with an error in a change of 13% (15% among films), against a bar of 10% and 69% for predicting no change", "least_change_taken_as_resolved": "17%"}}}, "known_limit": "In the comparison with measurements, five of nine films with much La or Zr had a calculated κ of 1.6 to 1.8 times the measured one, though two of LaLuO₃ had a third too little. So a rise in κ that comes from adding either may not be real.", "atoms_in_the_cell": {"Hf": 15, "La": 17, "O": 63, "Sc": 5}, "density_g_per_cm3": 7.4, "youngs_modulus_gpa": 105.301, "mean_coordination": 6.757, "mean_bond_length_angstrom": 2.312, "formation_energy_ev_per_atom": -3.771, "bulk_modulus_gpa": 96.874, "shear_modulus_gpa": 39.922, "failures": [], "structure_from_the_learned_potential": {"cubic_cell_side_angstrom": 11.237, "positions_angstrom": {"Hf": [[7.239, 1.306, 6.266], [5.568, 7.537, 5.605], [1.374, 0.707, 9.6], [3.401, 4.218, 9.534], [5.52, 1.732, 8.96], [5.166, 0.685, 3.363], [8.976, 8.738, 1.221], [4.065, 2.935, 5.491], [6.912, 3.165, 0.441], [0.696, 10.232, 1.073], [4.451, 7.404, 8.588], [10.189, 0.123, 6.434], [9.419, 5.957, 10.448], [3.472, 9.778, 10.411], [2.562, 6.564, 5.55]], "La": [[3.599, 1.987, 0.701], [9.057, 1.131, 3.184], [11.233, 8.34, 4.203], [7.553, 8.896, 8.181], [9.351, 0.763, 9.834], [6.426, 10.81, 0.567], [7.504, 4.553, 3.831], [1.585, 1.066, 3.727], [3.811, 10.553, 6.364], [3.523, 8.811, 2.993], [0.033, 4.599, 4.266], [1.292, 2.855, 7.251], [10.947, 3.181, 1.02], [0.253, 8.901, 8.271], [3.541, 4.937, 2.722], [1.523, 6.774, 0.194], [6.03, 6.645, 0.506]], "O": [[8.781, 10.47, 0.404], [7.64, 8.64, 5.968], [3.513, 11.023, 4.098], [5.485, 4.325, 5.283], [7.096, 1.559, 10.194], [4.484, 10.707, 1.75], [1.765, 4.816, 8.555], [9.834, 6.428, 4.511], [0.879, 6.902, 6.59], [0.108, 10.42, 10.271], [1.587, 6.447, 3.672], [10.912, 1.361, 5.001], [4.341, 3.295, 7.665], [9.749, 4.593, 9.024], [10.613, 5.5, 0.686], [2.502, 4.31, 5.352], [2.351, 8.961, 0.644], [4.813, 5.709, 9.589], [0.399, 0.694, 7.824], [6.991, 11.084, 3.036], [6.17, 0.259, 7.741], [3.974, 2.439, 3.446], [7.704, 4.913, 10.956], [9.662, 3.557, 3.102], [9.534, 7.261, 7.709], [4.097, 6.326, 6.888], [9.414, 10.254, 8.179], [11.22, 2.053, 10.2], [2.752, 2.212, 9.46], [4.693, 0.288, 10.254], [5.797, 1.746, 1.557], [11.176, 0.737, 1.855], [6.013, 4.539, 1.818], [1.322, 9.928, 2.987], [5.09, 3.152, 10.473], [7.965, 4.834, 6.258], [4.24, 6.688, 4.243], [2.692, 4.37, 0.165], [2.743, 7.966, 9.415], [5.43, 9.255, 4.537], [5.104, 8.842, 7.32], [10.767, 4.192, 6.612], [1.44, 3.307, 2.613], [2.621, 1.539, 5.976], [8.631, 2.288, 0.947], [11.212, 6.906, 9.687], [2.238, 0.19, 0.174], [9.302, 9.339, 3.166], [3.874, 6.77, 1.397], [8.352, 7.641, 10.791], [5.326, 1.201, 5.422], [7.035, 8.482, 1.863], [2.588, 10.47, 8.733], [10.983, 8.401, 1.173], [11.188, 9.694, 6.064], [7.025, 6.808, 4.439], [2.756, 8.569, 5.426], [9.054, 1.651, 7.383], [8.415, 11.144, 5.419], [6.881, 2.94, 7.73], [6.539, 6.712, 7.472], [5.236, 8.674, 10.196], [7.608, 2.367, 4.609]], "Sc": [[7.419, 9.266, 3.967], [5.988, 4.744, 7.165], [8.953, 3.662, 7.473], [8.543, 6.769, 6.008], [11.185, 5.779, 7.947]]}}, "structure_relaxed_by_dft": {"cubic_cell_side_angstrom": 11.206, "positions_angstrom": {"Hf": [[7.206, 1.327, 6.257], [5.533, 7.531, 5.618], [1.428, 0.661, 9.575], [3.395, 4.169, 9.468], [5.462, 1.692, 8.941], [5.156, 0.72, 3.342], [8.942, 8.687, 1.241], [4.04, 2.96, 5.492], [6.916, 3.193, 0.374], [0.682, 10.22, 1.091], [4.433, 7.366, 8.578], [10.112, 0.054, 6.434], [9.348, 6.026, 10.188], [3.503, 9.717, 10.438], [2.532, 6.556, 5.533]], "La": [[3.594, 2.003, 0.712], [9.049, 1.173, 3.154], [11.201, 8.315, 4.158], [7.462, 8.891, 8.283], [9.364, 0.773, 9.85], [6.447, 10.804, 0.586], [7.509, 4.601, 3.853], [1.581, 1.103, 3.683], [3.82, 10.543, 6.341], [3.518, 8.807, 2.996], [0.036, 4.607, 4.236], [1.175, 2.735, 7.198], [10.904, 3.283, 0.918], [0.309, 8.88, 8.275], [3.555, 4.947, 2.72], [1.491, 6.757, 0.23], [6.053, 6.637, 0.475]], "O": [[8.802, 10.441, 0.449], [7.674, 8.641, 6.053], [3.511, 11.016, 4.068], [5.446, 4.365, 5.264], [7.078, 1.519, 10.138], [4.47, 10.69, 1.725], [1.76, 4.711, 8.46], [9.772, 6.405, 4.543], [0.818, 6.865, 6.547], [0.128, 10.375, 10.258], [1.586, 6.459, 3.613], [10.906, 1.318, 5.03], [4.347, 3.29, 7.611], [9.828, 4.44, 9.027], [10.472, 5.578, 0.557], [2.472, 4.319, 5.314], [2.334, 8.941, 0.689], [4.816, 5.635, 9.496], [0.418, 0.548, 7.801], [6.977, 11.09, 3.026], [6.092, 0.243, 7.675], [3.95, 2.458, 3.41], [7.653, 4.926, 10.748], [9.633, 3.566, 3.058], [9.349, 7.012, 7.981], [4.038, 6.327, 6.869], [9.354, 10.212, 8.201], [0.077, 2.051, 10.114], [2.851, 2.129, 9.371], [4.698, 0.251, 10.237], [5.811, 1.778, 1.541], [11.146, 0.788, 1.826], [6.103, 4.56, 1.79], [1.311, 9.952, 3.005], [5.087, 3.141, 10.433], [7.905, 4.845, 6.305], [4.213, 6.71, 4.238], [2.663, 4.341, 0.122], [2.749, 7.895, 9.473], [5.429, 9.268, 4.572], [5.058, 8.816, 7.312], [10.701, 4.17, 6.545], [1.427, 3.353, 2.553], [2.621, 1.541, 5.962], [8.654, 2.311, 0.845], [0.077, 6.886, 9.606], [2.247, 0.188, 0.195], [9.275, 9.343, 3.179], [3.893, 6.752, 1.37], [8.285, 7.687, 10.726], [5.318, 1.248, 5.377], [7.015, 8.455, 1.869], [2.612, 10.364, 8.735], [10.958, 8.381, 1.238], [11.027, 9.547, 6.071], [7.026, 6.832, 4.502], [2.71, 8.565, 5.438], [9.054, 1.627, 7.371], [8.355, 11.11, 5.375], [6.858, 2.902, 7.709], [6.47, 6.716, 7.487], [5.28, 8.629, 10.154], [7.605, 2.406, 4.622]], "Sc": [[7.441, 9.318, 4.066], [5.966, 4.735, 7.179], [8.923, 3.636, 7.474], [8.524, 6.767, 6.097], [0.028, 5.677, 7.926]]}}, "run_times": ["melt and quench on the learned potential PET-MAD-S 1.6 (with VASP's single points, to correct its pressure), 6 runs (97 to 100 atoms): 4,111 to 6,895 s each on 4 vCPUs (Intel Xeon).", "r²SCAN+rVV10 relaxation in VASP, 6 runs (97 to 100 atoms): 501 to 3,498 s each on 16 vCPUs (AMD EPYC, Intel Xeon).", "r²SCAN response to a field in VASP, 4 runs (97 to 100 atoms): 3,289 to 3,786 s each on 16 vCPUs (AMD EPYC).", "r²SCAN+rVV10 force constants in VASP, 4 runs (97 to 100 atoms): 905 to 1,857 s each on 16 vCPUs (AMD EPYC, Intel Xeon).", "r²SCAN+rVV10 elastic constants in VASP, 6 runs (97 to 100 atoms): 1,576 to 3,938 s each on 16 vCPUs (AMD EPYC).", "HSE06 levels in VASP, 4 runs (97 to 100 atoms): 358 to 601 s each on 16 vCPUs (AMD EPYC, Intel Xeon).", "r²SCAN optical spectrum in VASP, 4 runs (97 to 100 atoms): 783 to 1,439 s each on 16 vCPUs (AMD EPYC, Intel Xeon)."]}